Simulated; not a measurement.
{"formula": "Fr2NaCeI6", "space_group": "Fm-3m", "property": "electric field gradients and quadrupole couplings", "method": {"name": "r²SCAN+U (U = 1 eV on Ce)", "program": "dft", "known_error": "In our tests on 74 crystals, none a known magnet or with a U, 83 quadrupole couplings lay typically 10% from the measured ones, but small ones can be far off, and in four salts with nearly degenerate d orbitals Fe's Mössbauer splittings were mostly 1.6 to 3 times too large."}, "notes": ["The gradients are for atoms at rest. Vzz is the tensor's principal value of largest size. A coupling is the size of eQVzz/h, for the isotope's tabulated quadrupole moment Q (Stone, IAEA, INDC(NDS)-0833, 2021).", "Spin–orbit coupling is left out, which can move the gradients at and beside Ce and I. In our tests it moved some heavy elements' by next to nothing, and Bi's in Bi₂Se₃ by over half.", "The gradients are those of the magnetic state, whose order, uneven filling of the orbitals or slight distortion can give a site a gradient or an asymmetry that the structure's symmetry forbids. Where it makes a site's atoms differ, the largest is given. An NQR line leaves out the hyperfine field of that order, which would split it.", "The remaining notes are on the crystal's structure and ground state.", "Nearly all the compounds of Fr from which the hull is built are copies of like elements' compounds, so a missing competing phase is likelier than usual.", "In our tests on UO₂, CeO₂ and CeF₃, the gap in r²SCAN+U was about 1 to 3 eV too narrow (against the measured gaps in Chen and Kaltsoyannis, J. Phys. Chem. C 126, 11426, 2022; Lukens et al., Chemical Science, 2023; and Itoh et al., Journal of Luminescence, 2009).", "r²SCAN+U can choose the wrong magnetic order, or give one to a crystal that really has none."], "caution": "The crystal's structure or ground state is in some doubt; see the notes after the results.", "values": {"sites": {"Fr": {"Vzz_1e21_V_per_m2": 0.0}, "Na": {"Vzz_1e21_V_per_m2": 0.0}, "Ce": {"Vzz_1e21_V_per_m2": 0.0}, "I": {"Vzz_1e21_V_per_m2": 10.5, "asymmetry": 0.0, "Vzz_axis": "along ⟨100⟩ (along its bonds to Ce and Na)", "isotope": "127I", "quadrupole_coupling_size_MHz": 175, "highest_NQR_line_MHz": 52.6}}}, "structure": {"cell": {"a": 12.496}, "sites": [["Fr", "8c", 0.25, 0.25, 0.25], ["Na", "4a", 0, 0, 0], ["Ce", "4b", 0.5, 0.5, 0.5], ["I", "24e", 0.2501, 0, 0]], "relaxed_in": "r²SCAN+U (U = 1 eV on Ce)", "starting_structure": "a guess, made by putting other elements into another crystal's structure, with its cell estimated from like compounds, by learned potentials and a fit to DFT's volumes"}, "ground_state": {"method": "r²SCAN+U", "program": "dft", "energy_above_hull_meV_per_atom": 0, "magnetic_order": "ferromagnetic", "kind_of_order_is_decided_in_this_method": false}, "notes_on_the_results": {"notes": ["Among the atoms of I, Vzz lies along 3 different directions.", "By Löwdin's projections, I's p orbital along the axis of Vzz holds 1.76 electrons, and the two across it 1.89 each on average. These counts move charge from anions to cations, so they compare only between sites with like neighbours, and to about 0.03 electron. In our tests an imbalance of under 0.2 electron followed the gradient poorly.", "The remaining notes are on the crystal's structure and ground state.", "The magnetic order is undecided, since the lowest states are too close to rank with confidence. The spins lie 8.8 Å or more apart and hardly couple, so they would be paramagnetic at all but the lowest temperatures.", "The electrons with a U may settle in several states, and this is the lowest that a search found in this cell."]}, "run_times": {"this_property": ["r²SCAN+U single point with electric field gradients (10 atoms, 108 k-points, spin-polarised): 73 s on 4 vCPUs (Intel Xeon).", "r²SCAN+U single point (10 atoms, 108 k-points, spin-polarised): 82 s on 4 vCPUs (Intel Xeon).", "Together these used 10 vCPU-minutes."]}}